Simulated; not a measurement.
{"formula": "La5ZnSn3", "space_group": "P6_3/mcm", "property": "electric field gradients and quadrupole couplings", "method": {"name": "r²SCAN", "program": "dft", "known_error": "In our tests on 74 crystals, none a known magnet or with a U, 83 quadrupole couplings lay typically 10% from the measured ones, but small ones can be far off, and in four salts with nearly degenerate d orbitals Fe's Mössbauer splittings were mostly 1.6 to 3 times too large."}, "notes": ["The gradients are for atoms at rest. Vzz is the tensor's principal value of largest size. A coupling is the size of eQVzz/h, for the isotope's tabulated quadrupole moment Q (Stone, IAEA, INDC(NDS)-0833, 2021). A site's number counts its element's sites in the structure's order.", "Spin–orbit coupling is left out, which can move the gradients at and beside Sn. In our tests it moved some heavy elements' by next to nothing, and Bi's in Bi₂Se₃ by over half.", "The gradients are those of the magnetic state, whose order, uneven filling of the orbitals or slight distortion can give a site a gradient or an asymmetry that the structure's symmetry forbids. Where it makes a site's atoms differ, the largest is given. An NQR line leaves out the hyperfine field of that order, which would split it.", "The remaining notes are on the crystal's structure and ground state.", "r²SCAN can give a metal moments that are too large, or that the real one lacks, and can choose the wrong order."], "caution": "Some of these results are doubtful; see the notes after them.", "structure": {"cell": {"a": 9.753, "c": 6.897}, "sites": [["La", "4d", "1/3", "2/3", 0], ["La", "6g", 0.2753, 0, 0.25], ["Zn", "2b", 0, 0, 0], ["Sn", "6g", 0.6258, 0, 0.25]], "relaxed_in": "r²SCAN", "starting_structure": "a guess, made by putting other elements into another crystal's structure, and relaxing or resizing it with learned potentials"}, "values": {"sites": {"La1": {"Vzz_1e21_V_per_m2": 9.85, "asymmetry": 0.0, "Vzz_axis": "along c (towards a neighbouring La)", "isotope": "139La", "quadrupole_coupling_size_MHz": 49.1, "highest_NQR_line_MHz": 10.5}, "La2": {"Vzz_1e21_V_per_m2": -3.74, "asymmetry": 0.69, "Vzz_axis": "at right angles to c", "isotope": "139La", "quadrupole_coupling_size_MHz": 18.6, "highest_NQR_line_MHz": 3.79}, "Zn": {"Vzz_1e21_V_per_m2": -3.83, "asymmetry": 0.0, "isotope": "67Zn", "quadrupole_coupling_size_MHz": 11.3, "highest_NQR_line_MHz": 3.39}, "Sn": {"Vzz_1e21_V_per_m2": -6.78, "asymmetry": 0.66}}}, "ground_state": {"method": "r²SCAN", "program": "dft", "energy_above_hull_meV_per_atom": 38, "magnetic_order": "ferromagnetic"}, "notes_on_the_results": {"notes": ["At Zn and Sn, a coarser mesh of k-points may change the gradient by up to a quarter, or by 0.04 × 10²¹ V/m² where it is small."]}, "run_times": {"this_property": ["r²SCAN single point with electric field gradients, 2 runs (18 atoms, spin-polarised): 51 s (175 k-points) and 96 s (441 k-points) on 16 vCPUs (AMD EPYC)."]}}